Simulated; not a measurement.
{"formula": "K2LiNpSe4", "space_group": "P2/m", "property": "relaxed structure and formation energy", "method": {"name": "r²SCAN+rVV10", "program": "dft", "known_error": "On compounds of Pa to Cm in our tests, with or without rVV10, it missed over 50 measured formation enthalpies by 0.07 to 0.08 eV per atom and 147 volumes by 2.2% on average."}, "notes": ["A learned potential took the relaxation's first steps, and DFT finished it. No distortion of lower symmetry was looked for, except any that an order of spins or orbitals brings, so the crystal may be unstable against one.", "The values with spin–orbit coupling rest on a further run, with no atom moved and the spins started along c. All the others leave it out. With Pa to Cm we haven't tested the coupling's effect on the formation energy against measurement, and it can differ much between functionals and between programs.", "The hull is built from a list of measured and predicted phases of these elements, in the same method. Most of those were relaxed by a learned potential and then loosely by DFT, which in a few left the potential's cell as it was.", "In our tests the cohesive energies of Th to Cm missed by up to 1 eV per atom.", "A label such as K1 counts that element's sites, in the structure's order.", "The formation energy is relative to bcc K, bcc Li, α-Np and trigonal Se.", "Our list of phases has no other structure of this formula, so none was compared.", "A partly filled 5f shell has several states in r²SCAN, and a calculation can end in one that is up to 0.1 eV per atom above the lowest, with another gap and another ranking of the magnetic orders.", "The moments on neptunium are the spins alone, without the orbital moment, which opposes the spin and is usually as large or larger. The real moments on neptunium, and their order, may be quite different, or they may vanish.", "Neptunium has no stable isotope, so this crystal is radioactive.", "r²SCAN+rVV10 can choose the wrong magnetic order, or give one to a crystal that really has none."], "caution": "Some of these results are doubtful; see the notes after them.", "structure": {"cell": {"a": 6.942, "b": 4.223, "c": 7.845, "beta": 107.53}, "sites": [["K", "1a", 0, 0, 0], ["K", "1e", 0.5, 0.5, 0], ["Li", "1f", 0, 0.5, 0.5], ["Np", "1g", 0.5, 0, 0.5], ["Se", "2m", 0.2509, 0, 0.6986], ["Se", "2n", 0.2684, 0.5, 0.2969]], "relaxed_in": "r²SCAN+rVV10", "before_relaxation": {"source": "a calculated one from the Alexandria database", "space_group": "P2/m", "cell": {"a": 7.094, "b": 4.238, "c": 7.92, "beta": 107.48}, "sites": [["K", "1a", 0, 0, 0], ["K", "1e", 0.5, 0.5, 0], ["Li", "1f", 0, 0.5, 0.5], ["Np", "1g", 0.5, 0, 0.5], ["Se", "2m", 0.2504, 0, 0.6955], ["Se", "2n", 0.2744, 0.5, 0.3015]]}}, "values": {"formation_energy_eV_per_atom": -1.405, "energy_above_hull_meV_per_atom": 89, "cohesive_energy_eV_per_atom": 3.8, "band_gap_eV": 0.66, "gap_is_direct": false, "least_direct_gap_eV": 0.73, "density_g_per_cm3": 4.83, "volume_Å3_per_atom": 27.41, "magnetic_order": "antiferromagnetic", "kind_of_order_is_decided_in_this_method": true, "net_moment_μB_per_formula_unit": 0.0, "formation_energy_with_spin_orbit_eV_per_atom": -1.413, "band_gap_with_spin_orbit_eV": 0.61, "dimensions_of_bonding": 3, "is_polar": false, "nearest_neighbours_Å": {"Np–Se": 2.65, "Li–Se": 2.79, "K–Se": 3.2}, "neighbours": {"K1": "6 Se (4 at 3.28 and 2 at 3.33 Å) [KSe₆ octahedron, angles 79 to 101°]", "K2": "6 Se (2 at 3.20 and 4 at 3.25 Å) [KSe₆ octahedron, angles 75 to 105°]", "Li": "6 Se (2 at 2.79 and 4 at 2.88 Å) [LiSe₆ octahedron, angles 85 to 95°]", "Np": "6 Se (2 at 2.65 and 4 at 2.84 Å) [NpSe₆ octahedron, angles 84 to 96°]", "Se1": "1 Np at 2.65 Å, 2 Li at 2.88 Å and 3 K (2 at 3.25 and 1 at 3.33 Å)", "Se2": "1 Li at 2.79 Å, 2 Np at 2.84 Å and 3 K (1 at 3.20 and 2 at 3.28 Å)"}, "lowest_mixture_of_other_formulas": [{"formula": "K2NpSe3", "space_group": "C2/m", "share_of_atoms": 0.583, "formation_energy_eV_per_atom": -1.635, "structure_is_from": "Alexandria"}, {"formula": "Li2Se", "space_group": "Fm-3m", "share_of_atoms": 0.188, "formation_energy_eV_per_atom": -1.42, "structure_is_from": "the Materials Project"}, {"formula": "KNp2Se6", "space_group": "Immm", "share_of_atoms": 0.125, "formation_energy_eV_per_atom": -1.396, "structure_is_from": "the Materials Project"}, {"formula": "K2Se3", "space_group": "Cmc2_1", "share_of_atoms": 0.104, "formation_energy_eV_per_atom": -0.957, "structure_is_from": "the Materials Project"}], "energy_above_that_mixture_meV_per_atom": 89}, "notes_on_the_results": {"notes": ["Through its 6 Se, Li shares edges with 2 Li and 4 Np. Through its 6 Se, Np shares edges with 4 Li and 2 Np. That count leaves out K.", "Its gap is called direct or indirect in the zone of the magnetic cell, which is 4 times as large as the crystal's primitive cell and folds its bands. r²SCAN puts the filled 5f levels of neptunium too high and the empty ones too low, so the real gap may be much wider than r²SCAN's.", "Spin–orbit coupling changes the gap by at most a third, and on average narrows the direct gaps by under a third of the least one, so the bands are taken not to be inverted by it. Its band edges weren't searched for again with spin–orbit coupling, so its gap with that may be too wide."]}, "run_times": {"relaxation_and_ground_state": ["The learned potential PET-OMat, first guess at the structure, which DFT may not use (8 atoms): 9 s on 4 vCPUs (Intel Xeon).", "r²SCAN+rVV10 single point, 10 runs (8 atoms): from 23 s (54 k-points, light settings) to 80 s (64 k-points, spin-polarised, light settings) on 4 vCPUs (Intel Xeon), summing to 10 min.", "r²SCAN+rVV10 single point, 14 runs (spin-polarised): from 21 s (16 atoms, 32 k-points, light settings) to 3.2 min (32 atoms, 60 k-points) on 16 vCPUs, summing to 15 min.", "r²SCAN+rVV10 relaxation (8 atoms, 96 k-points, spin-polarised, 6 steps): 2.3 min on 16 vCPUs (Intel Xeon).", "r²SCAN+rVV10 single point with band energies, 3 runs (32 atoms, spin-polarised): from 2.0 min (18 k-points, bands at 8 k-points) to 5.6 min (60 k-points, bands at 72 k-points) on 16 vCPUs (Intel Xeon), summing to 13 min.", "r²SCAN+rVV10+SOC single point with band energies (32 atoms, 18 k-points, bands at 8 k-points): 39 min on 16 vCPUs (Intel Xeon).", "Together these used 19 vCPU-hours."]}}